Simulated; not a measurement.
{"material": "amorphous La₀.₇Be₀.₃O₀.₈₂N₀.₃₅ on GaSb", "family": "amorphous insulators on silicon, germanium and other cubic channels", "design": {"channel": "GaSb", "host": "La", "guest": "Be", "share": 0.3, "nitrogen": 0.3}, "what": "one periodic stack of amorphous La₀.₇Be₀.₃O₀.₈₂N₀.₃₅ and GaSb(001), with two interfaces", "formula": "Be22Ga48La51N29O67Sb40", "method": "A stack is periodic, with two abrupt interfaces on GaSb(001), and has no native oxide, interlayer, hydrogen or fixed charge. Both of the channel's faces end in Ga. The insulator has just enough extra anions to take the electrons of the faces' cut bonds. The insulator was melted and quenched between the faces by the learned potential PET-MAD, with every mass set to 25 u, under restraints that keep the channel whole, its back bonds free of anions, the anions apart and the film unpolarised. Then r²SCAN relaxed it for up to about eight steps at one k-point, with the channel's inner planes held, and lined up the two sides by the potentials at their atoms. The insulator's edges are medians over 6 cells of the glass alone, which PET-MAD quenched and r²SCAN relaxed. They are from PBE0 with 1/ε∞ of exact exchange, in one snapshot of PET-MAD's zero-point and 300 K vibrations. The channel's edges are HSE06's at r²SCAN's lattice, with the valence edge raised as spin–orbit coupling raises r²SCAN's. The code is our DFT code, but for the channel's lattice and spin–orbit shift and the glass's ε∞, which are VASP's.", "check_against_measurements": {"summary": "This method failed its check, against internal photoemission from one group on 12 channels and photoemission from seven groups on silicon. Between channels, a change in the insulator's conduction edge over the channel's valence edge was 0.68 eV off (root mean square), where 0.5 was allowed and predicting no change gives 0.70. A change of insulator was 0.69 eV off for electrons, against 0.64, and 0.87 for holes, against 0.92. Without silica, both were about twice as far off as predicting no change. Against internal photoemission, the conduction edges of insulators other than silica lay 0.5 eV too low on silicon, on average, and 0.5 eV too high on germanium. Barriers for holes were 0.7 eV too high on average, and Al₂O₃'s and HfO₂'s on silicon 0.9 to 2.3 eV too high. Nine of the alloy channels weren't compared, SiGe among them. The channel's gap, which the barrier for electrons subtracts, is unchecked, as are the density, the permittivity and the bonds.", "properties": {}}, "caveats": ["The potential feels no long-range field, and it sets where the ions near the interface end up, and so the interface's dipole. Melting eight pairs again in r²SCAN moved their mean barriers by up to 0.7 eV, and the standard errors leave that out.", "A stack has a gap if r²SCAN gives it over 0.3 eV at its one k-point. The others are averaged in, and the mean is unsound if they are the majority.", "By our own rule, a cell is partly crystallised if its cations' strongest Bragg peak is over half a perfect crystal's. Glassy ones have 0.15 to 0.4 of it, and some lie between.", "The hybrid's gaps of these glasses can miss those of real films by about 2 eV either way. Silica's is 9.9 eV against a measured 8.9 (Afanas'ev and Stesmans, 2000)."], "this_stack": {"electron_barrier_ev": 1.527, "hole_barrier_ev": 1.374, "r2scan_gap_at_one_k_point_ev": 1.129}, "mean_of_all_stacks": {"electron_barrier_ev": 1.613, "hole_barrier_ev": 1.289, "percent_with_a_gap": 60.0}, "partly_crystallised": false, "strongest_bragg_peak_of_the_cations": 0.174, "mean_atom_of_the_channel_faces": {"bonds_to_insulator_anions": 1.938, "bonds_to_insulator_cations": 0.062, "bonds_along_the_face": 0.0, "share_with_under_four_bonds": 0.062}, "largest_force_left_ev_angstrom": 0.041, "quench_ps": 14.7, "structure_from_learned_potential": {"lattice_angstrom": [[12.272, 0.0, 0.0], [0.0, 12.272, 0.0], [0.0, 0.0, 34.591]], "sites_fractional": [["Ga", 0.0248, 0.0322, 0.4481], ["Ga", 0.2276, 0.2243, 0.4425], ["Ga", 0.0504, 0.5223, 0.4482], ["Ga", 0.2603, 0.7872, 0.4444], ["Ga", 0.4937, 0.9672, 0.4365], ["Ga", 0.7473, 0.2781, 0.4455], ["Ga", 0.5355, 0.5299, 0.4463], ["Ga", 0.7439, 0.7205, 0.4515], ["Sb", 0.1309, 0.3746, 0.3994], ["Sb", 0.38, 0.1225, 0.3986], ["Sb", 0.1182, 0.8851, 0.3985], ["Sb", 0.3728, 0.6298, 0.4049], ["Sb", 0.6223, 0.3851, 0.3967], ["Sb", 0.8799, 0.1416, 0.404], ["Sb", 0.6452, 0.8631, 0.399], ["Sb", 0.8878, 0.621, 0.404], ["Ga", 0.002, 0.253, 0.3548], ["Ga", 0.2501, 0.0005, 0.3541], ["Ga", 0.9982, 0.7502, 0.3556], ["Ga", 0.256, 0.5033, 0.3562], ["Ga", 0.5007, 0.2517, 0.3539], ["Ga", 0.7567, 0.0065, 0.3564], ["Ga", 0.5001, 0.7476, 0.3565], ["Ga", 0.758, 0.5045, 0.3551], ["Sb", 0.125, 0.125, 0.3104], ["Sb", 0.375, 0.375, 0.3104], ["Sb", 0.125, 0.625, 0.3104], ["Sb", 0.375, 0.875, 0.3104], ["Sb", 0.625, 0.125, 0.3104], ["Sb", 0.875, 0.375, 0.3104], ["Sb", 0.625, 0.625, 0.3104], ["Sb", 0.875, 0.875, 0.3104], ["Ga", 0.0, 0.0, 0.2661], ["Ga", 0.25, 0.25, 0.2661], ["Ga", 0.0, 0.5, 0.2661], ["Ga", 0.25, 0.75, 0.2661], ["Ga", 0.5, 0.0, 0.2661], ["Ga", 0.75, 0.25, 0.2661], ["Ga", 0.5, 0.5, 0.2661], ["Ga", 0.75, 0.75, 0.2661], ["Sb", 0.125, 0.375, 0.2217], ["Sb", 0.375, 0.125, 0.2217], ["Sb", 0.125, 0.875, 0.2217], ["Sb", 0.375, 0.625, 0.2217], ["Sb", 0.625, 0.375, 0.2217], ["Sb", 0.875, 0.125, 0.2217], ["Sb", 0.625, 0.875, 0.2217], ["Sb", 0.875, 0.625, 0.2217], ["Ga", 0.0, 0.25, 0.1774], ["Ga", 0.25, 0.0, 0.1774], ["Ga", 0.0, 0.75, 0.1774], ["Ga", 0.25, 0.5, 0.1774], ["Ga", 0.5, 0.25, 0.1774], ["Ga", 0.75, 0.0, 0.1774], ["Ga", 0.5, 0.75, 0.1774], ["Ga", 0.75, 0.5, 0.1774], ["Sb", 0.125, 0.125, 0.133], ["Sb", 0.375, 0.375, 0.133], ["Sb", 0.125, 0.625, 0.133], ["Sb", 0.375, 0.875, 0.133], ["Sb", 0.625, 0.125, 0.133], ["Sb", 0.875, 0.375, 0.133], ["Sb", 0.625, 0.625, 0.133], ["Sb", 0.875, 0.875, 0.133], ["Ga", 0.0009, 0.9948, 0.088], ["Ga", 0.2493, 0.2547, 0.0878], ["Ga", 0.005, 0.4973, 0.0872], ["Ga", 0.2456, 0.7567, 0.0875], ["Ga", 0.4944, 0.0049, 0.0871], ["Ga", 0.7464, 0.2535, 0.0917], ["Ga", 0.499, 0.5017, 0.0883], ["Ga", 0.7541, 0.7468, 0.0868], ["Sb", 0.1315, 0.3789, 0.0411], ["Sb", 0.3702, 0.1337, 0.0413], ["Sb", 0.1204, 0.875, 0.0382], ["Sb", 0.3761, 0.6333, 0.0435], ["Sb", 0.6381, 0.382, 0.0441], ["Sb", 0.8736, 0.1328, 0.0501], ["Sb", 0.631, 0.8825, 0.0436], ["Sb", 0.8845, 0.6185, 0.0392], ["Ga", 0.9934, 0.248, 0.0013], ["Ga", 0.2011, 0.0489, 0.9971], ["Ga", 0.0324, 0.7058, 0.9907], ["Ga", 0.2376, 0.5263, 0.9962], ["Ga", 0.5234, 0.2465, 0.9999], ["Ga", 0.7291, 0.0415, 0.0045], ["Ga", 0.5202, 0.7477, 0.0018], ["Ga", 0.8133, 0.4497, 0.9963], ["O", 0.2091, 0.8015, 0.7338], ["O", 0.5867, 0.2038, 0.5502], ["O", 0.729, 0.4913, 0.9528], ["La", 0.5464, 0.34, 0.5982], ["La", 0.9497, 0.376, 0.7396], ["O", 0.1667, 0.9753, 0.6535], ["O", 0.6436, 0.8573, 0.5444], ["La", 0.4694, 0.5744, 0.7021], ["O", 0.6703, 0.6156, 0.7091], ["La", 0.3672, 0.5862, 0.6004], ["La", 0.3484, 0.7613, 0.7839], ["Be", 0.3407, 0.5758, 0.8548], ["Be", 0.7779, 0.0197, 0.9133], ["N", 0.2687, 0.016, 0.9497], ["Be", 0.4049, 0.7869, 0.648], ["Be", 0.6326, 0.4286, 0.505], ["O", 0.2972, 0.5687, 0.7388], ["O", 0.8869, 0.3837, 0.5653], ["Be", 0.064, 0.014, 0.8501], ["O", 0.3828, 0.8795, 0.4557], ["N", 0.3463, 0.4497, 0.8391], ["Be", 0.7283, 0.7644, 0.5359], ["N", 0.5563, 0.7012, 0.9542], ["O", 0.1781, 0.2992, 0.6179], ["Be", 0.6316, 0.5936, 0.561], ["O", 0.1642, 0.4102, 0.9121], ["N", 0.8984, 0.3399, 0.9712], ["O", 0.2475, 0.8474, 0.8948], ["O", 0.9917, 0.2818, 0.6845], ["O", 0.8049, 0.046, 0.9567], ["La", 0.9778, 0.9324, 0.6735], ["O", 0.6276, 0.9832, 0.6422], ["N", 0.3813, 0.9035, 0.5546], ["O", 0.3899, 0.9501, 0.7786], ["La", 0.3639, 0.3964, 0.7751], ["Be", 0.8156, 0.4092, 0.6015], ["La", 0.9182, 0.7028, 0.6115], ["La", 0.957, 0.4371, 0.9112], ["La", 0.6249, 0.7977, 0.6147], ["N", 0.788, 0.8267, 0.6487], ["O", 0.0193, 0.2706, 0.8782], ["La", 0.1211, 0.1682, 0.6584], ["La", 0.7255, 0.249, 0.9405], ["N", 0.0152, 0.6021, 0.5522], ["Be", 0.646, 0.6143, 0.7541], ["O", 0.8577, 0.5107, 0.6257], ["O", 0.7544, 0.4504, 0.8153], ["O", 0.5914, 0.4915, 0.8942], ["La", 0.7378, 0.9776, 0.4956], ["La", 0.7494, 0.7322, 0.9226], ["O", 0.3048, 0.2792, 0.4841], ["O", 0.712, 0.1675, 0.798], ["O", 0.1446, 0.1138, 0.4646], ["N", 0.4792, 0.0623, 0.6998], ["La", 0.3017, 0.9645, 0.7024], ["Be", 0.5132, 0.9871, 0.6639], ["La", 0.5878, 0.6035, 0.833], ["N", 0.5225, 0.2955, 0.9473], ["O", 0.2455, 0.6504, 0.552], ["O", 0.1474, 0.3828, 0.7736], ["O", 0.7009, 0.1693, 0.4786], ["N", 0.4168, 0.9139, 0.6437], ["Be", 0.6173, 0.1888, 0.8272], ["Be", 0.2478, 0.5032, 0.9201], ["O", 0.9564, 0.7876, 0.8436], ["O", 0.9756, 0.9697, 0.4939], ["O", 0.7233, 0.111, 0.8893], ["O", 0.0205, 0.8491, 0.5735], ["O", 0.6853, 0.9299, 0.787], ["O", 0.2898, 0.7363, 0.6436], ["O", 0.1799, 0.7399, 0.814], ["N", 0.0948, 0.0132, 0.8957], ["La", 0.5448, 0.057, 0.7611], ["La", 0.16, 0.1902, 0.9216], ["N", 0.2076, 0.8028, 0.4956], ["N", 0.0308, 0.0171, 0.7353], ["Be", 0.7249, 0.4833, 0.9049], ["O", 0.0476, 0.534, 0.844], ["O", 0.9401, 0.0035, 0.834], ["N", 0.5058, 0.4237, 0.6632], ["O", 0.4917, 0.694, 0.6477], ["La", 0.839, 0.5308, 0.5226], ["La", 0.0478, 0.4285, 0.6002], ["N", 0.6468, 0.4666, 0.5495], ["La", 0.5032, 0.2065, 0.4894], ["O", 0.5444, 0.006, 0.4854], ["O", 0.734, 0.6732, 0.5684], ["La", 0.238, 0.883, 0.599], ["Be", 0.2093, 0.6792, 0.5092], ["O", 0.3878, 0.1268, 0.532], ["La", 0.1335, 0.5739, 0.7804], ["O", 0.3307, 0.492, 0.9547], ["La", 0.9795, 0.9579, 0.9475], ["O", 0.611, 0.1199, 0.9858], ["La", 0.708, 0.4625, 0.6686], ["N", 0.7892, 0.3583, 0.8879], ["O", 0.145, 0.585, 0.6163], ["Be", 0.7151, 0.3808, 0.8502], ["La", 0.1179, 0.722, 0.8791], ["La", 0.8455, 0.7031, 0.7151], ["O", 0.1767, 0.0647, 0.563], ["O", 0.4023, 0.4261, 0.5601], ["O", 0.9518, 0.2208, 0.7841], ["La", 0.7669, 0.2464, 0.5428], ["N", 0.0759, 0.1322, 0.9784], ["O", 0.7962, 0.0206, 0.6933], ["La", 0.2709, 0.9942, 0.5049], ["La", 0.5305, 0.5024, 0.9606], ["La", 0.4732, 0.7865, 0.5155], ["N", 0.4143, 0.6796, 0.84], ["N", 0.7148, 0.6941, 0.7833], ["O", 0.6099, 0.3084, 0.8404], ["La", 0.6531, 0.3547, 0.7665], ["La", 0.4939, 0.0423, 0.5801], ["N", 0.7743, 0.3372, 0.713], ["O", 0.416, 0.1962, 0.6136], ["O", 0.741, 0.3824, 0.4866], ["La", 0.8711, 0.1978, 0.8462], ["Be", 0.7364, 0.9439, 0.6627], ["La", 0.0088, 0.7797, 0.5073], ["Be", 0.2081, 0.9541, 0.9136], ["O", 0.8039, 0.5835, 0.8877], ["La", 0.3017, 0.4603, 0.498], ["N", 0.9649, 0.5791, 0.753], ["La", 0.6398, 0.9438, 0.854], ["O", 0.2525, 0.1612, 0.7089], ["O", 0.9808, 0.4562, 0.4897], ["O", 0.6211, 0.7646, 0.8752], ["O", 0.1549, 0.4149, 0.5421], ["O", 0.2693, 0.6016, 0.8919], ["O", 0.2765, 0.2215, 0.8113], ["N", 0.5055, 0.6315, 0.5574], ["O", 0.959, 0.0928, 0.6289], ["La", 0.9877, 0.0313, 0.5648], ["La", 0.8208, 0.1986, 0.663], ["La", 0.4235, 0.7674, 0.9008], ["O", 0.6206, 0.6432, 0.4657], ["La", 0.8476, 0.0474, 0.7593], ["O", 0.4731, 0.9552, 0.8897], ["La", 0.4589, 0.3356, 0.8809], ["O", 0.8648, 0.8486, 0.7588], ["La", 0.1638, 0.3671, 0.8446], ["Be", 0.0749, 0.5074, 0.5188], ["O", 0.1323, 0.6089, 0.9706], ["La", 0.1343, 0.1633, 0.7667], ["Be", 0.9017, 0.8958, 0.8583], ["N", 0.5064, 0.4437, 0.4904], ["La", 0.4216, 0.2349, 0.6845], ["O", 0.9703, 0.766, 0.9465], ["La", 0.3349, 0.0584, 0.8383], ["La", 0.2683, 0.2468, 0.5635], ["O", 0.4892, 0.2619, 0.7511], ["La", 0.8693, 0.6107, 0.8196], ["N", 0.7359, 0.3157, 0.618], ["N", 0.8074, 0.7675, 0.4983], ["La", 0.1624, 0.6649, 0.6848], ["N", 0.545, 0.5277, 0.766], ["O", 0.8089, 0.0657, 0.5467], ["N", 0.8173, 0.9075, 0.8952], ["O", 0.1477, 0.0165, 0.8155], ["Be", 0.1338, 0.6214, 0.5726], ["La", 0.4431, 0.0764, 0.9391], ["N", 0.0006, 0.7394, 0.6725], ["Be", 0.5079, 0.4989, 0.5376], ["O", 0.3443, 0.1818, 0.8939], ["La", 0.0586, 0.8688, 0.78], ["Be", 0.7479, 0.8213, 0.7785], ["N", 0.1517, 0.5826, 0.4837], ["O", 0.5237, 0.1075, 0.8295]]}, "structure_after_r2scan": {"lattice_angstrom": [[12.272, 0.0, 0.0], [0.0, 12.272, 0.0], [0.0, 0.0, 34.591]], "sites_fractional": [["Ga", 0.0143, 0.0283, 0.447], ["Ga", 0.2196, 0.2195, 0.4408], ["Ga", 0.04, 0.5218, 0.4479], ["Ga", 0.2504, 0.7885, 0.4423], ["Ga", 0.4839, 0.9662, 0.4357], ["Ga", 0.7349, 0.2757, 0.4451], ["Ga", 0.5253, 0.5264, 0.4455], ["Ga", 0.7348, 0.7183, 0.4502], ["Sb", 0.1262, 0.3753, 0.3995], ["Sb", 0.375, 0.122, 0.3973], ["Sb", 0.1113, 0.8866, 0.3965], ["Sb", 0.367, 0.6318, 0.4043], ["Sb", 0.6174, 0.3868, 0.3956], ["Sb", 0.8739, 0.1439, 0.404], ["Sb", 0.638, 0.8638, 0.3985], ["Sb", 0.8833, 0.622, 0.4033], ["Ga", 0.9999, 0.2518, 0.3549], ["Ga", 0.2475, 0.9986, 0.3533], ["Ga", 0.9957, 0.7485, 0.3548], ["Ga", 0.2542, 0.5018, 0.3562], ["Ga", 0.4994, 0.2511, 0.3537], ["Ga", 0.7554, 0.0064, 0.3569], ["Ga", 0.4974, 0.7458, 0.3561], ["Ga", 0.757, 0.5032, 0.355], ["Sb", 0.125, 0.125, 0.3104], ["Sb", 0.375, 0.375, 0.3104], ["Sb", 0.125, 0.625, 0.3104], ["Sb", 0.375, 0.875, 0.3104], ["Sb", 0.625, 0.125, 0.3104], ["Sb", 0.875, 0.375, 0.3104], ["Sb", 0.625, 0.625, 0.3104], ["Sb", 0.875, 0.875, 0.3104], ["Ga", 0.0, 0.0, 0.2661], ["Ga", 0.25, 0.25, 0.2661], ["Ga", 0.0, 0.5, 0.2661], ["Ga", 0.25, 0.75, 0.2661], ["Ga", 0.5, 0.0, 0.2661], ["Ga", 0.75, 0.25, 0.2661], ["Ga", 0.5, 0.5, 0.2661], ["Ga", 0.75, 0.75, 0.2661], ["Sb", 0.125, 0.375, 0.2217], ["Sb", 0.375, 0.125, 0.2217], ["Sb", 0.125, 0.875, 0.2217], ["Sb", 0.375, 0.625, 0.2217], ["Sb", 0.625, 0.375, 0.2217], ["Sb", 0.875, 0.125, 0.2217], ["Sb", 0.625, 0.875, 0.2217], ["Sb", 0.875, 0.625, 0.2217], ["Ga", 0.0, 0.25, 0.1774], ["Ga", 0.25, 0.0, 0.1774], ["Ga", 0.0, 0.75, 0.1774], ["Ga", 0.25, 0.5, 0.1774], ["Ga", 0.5, 0.25, 0.1774], ["Ga", 0.75, 0.0, 0.1774], ["Ga", 0.5, 0.75, 0.1774], ["Ga", 0.75, 0.5, 0.1774], ["Sb", 0.125, 0.125, 0.133], ["Sb", 0.375, 0.375, 0.133], ["Sb", 0.125, 0.625, 0.133], ["Sb", 0.375, 0.875, 0.133], ["Sb", 0.625, 0.125, 0.133], ["Sb", 0.875, 0.375, 0.133], ["Sb", 0.625, 0.625, 0.133], ["Sb", 0.875, 0.875, 0.133], ["Ga", 0.0018, 0.9915, 0.0885], ["Ga", 0.2492, 0.2534, 0.0881], ["Ga", 0.005, 0.4965, 0.087], ["Ga", 0.2472, 0.7542, 0.0882], ["Ga", 0.4946, 0.0031, 0.0872], ["Ga", 0.748, 0.2507, 0.092], ["Ga", 0.5008, 0.4997, 0.0886], ["Ga", 0.7569, 0.7427, 0.0867], ["Sb", 0.1265, 0.3712, 0.0418], ["Sb", 0.3636, 0.1261, 0.0418], ["Sb", 0.118, 0.8666, 0.0399], ["Sb", 0.3729, 0.6258, 0.0447], ["Sb", 0.6338, 0.3742, 0.0448], ["Sb", 0.8717, 0.1258, 0.0508], ["Sb", 0.6288, 0.8747, 0.0443], ["Sb", 0.881, 0.6116, 0.0381], ["Ga", 0.9898, 0.2382, 0.0016], ["Ga", 0.1953, 0.034, 0.9976], ["Ga", 0.0338, 0.6984, 0.9911], ["Ga", 0.2366, 0.5159, 0.9979], ["Ga", 0.5168, 0.2368, 0.0009], ["Ga", 0.7244, 0.0348, 0.0058], ["Ga", 0.5178, 0.7355, 0.0031], ["Ga", 0.8062, 0.4385, 0.997], ["O", 0.198, 0.792, 0.733], ["O", 0.5713, 0.1995, 0.5505], ["O", 0.7215, 0.4759, 0.9536], ["La", 0.5298, 0.3351, 0.5988], ["La", 0.9354, 0.3562, 0.7399], ["O", 0.1537, 0.963, 0.6522], ["O", 0.6336, 0.8567, 0.5431], ["La", 0.4546, 0.5683, 0.6999], ["O", 0.6508, 0.6019, 0.7094], ["La", 0.3518, 0.5856, 0.5972], ["La", 0.3324, 0.7442, 0.7845], ["Be", 0.3289, 0.5605, 0.8561], ["Be", 0.7675, 0.0084, 0.9151], ["N", 0.2612, 0.9911, 0.9511], ["Be", 0.3957, 0.7791, 0.6462], ["Be", 0.6184, 0.4249, 0.5043], ["O", 0.284, 0.5584, 0.7392], ["O", 0.8716, 0.3789, 0.5656], ["Be", 0.0503, 0.9966, 0.851], ["O", 0.3717, 0.8798, 0.4542], ["N", 0.3402, 0.4344, 0.8404], ["Be", 0.7152, 0.7616, 0.5349], ["N", 0.5506, 0.6895, 0.9553], ["O", 0.156, 0.2908, 0.6156], ["Be", 0.6129, 0.5904, 0.559], ["O", 0.1587, 0.392, 0.9136], ["N", 0.8927, 0.3298, 0.9725], ["O", 0.2426, 0.8401, 0.8906], ["O", 0.9787, 0.271, 0.683], ["O", 0.7981, 0.041, 0.9576], ["La", 0.9654, 0.921, 0.6755], ["O", 0.6203, 0.9807, 0.6422], ["N", 0.3681, 0.8976, 0.5535], ["O", 0.3757, 0.9339, 0.7812], ["La", 0.3598, 0.3979, 0.775], ["Be", 0.8008, 0.4027, 0.6021], ["La", 0.905, 0.6951, 0.6128], ["La", 0.9528, 0.4241, 0.911], ["La", 0.6127, 0.7965, 0.6139], ["N", 0.7745, 0.8184, 0.6489], ["O", 0.0102, 0.255, 0.8788], ["La", 0.1098, 0.1585, 0.6573], ["La", 0.7188, 0.2386, 0.9412], ["N", 0.997, 0.5954, 0.5524], ["Be", 0.6284, 0.5999, 0.7543], ["O", 0.842, 0.504, 0.6263], ["O", 0.7349, 0.4401, 0.8177], ["O", 0.5928, 0.4734, 0.8928], ["La", 0.7287, 0.9755, 0.4946], ["La", 0.7393, 0.718, 0.9228], ["O", 0.2923, 0.2738, 0.4834], ["O", 0.6952, 0.1491, 0.7982], ["O", 0.1346, 0.1105, 0.462], ["N", 0.4687, 0.0504, 0.7003], ["La", 0.2883, 0.9489, 0.7004], ["Be", 0.5055, 0.9791, 0.6637], ["La", 0.5731, 0.5877, 0.8331], ["N", 0.5152, 0.2827, 0.9481], ["O", 0.2214, 0.661, 0.5531], ["O", 0.1365, 0.366, 0.7746], ["O", 0.6881, 0.1651, 0.4772], ["N", 0.4131, 0.9052, 0.6423], ["Be", 0.6044, 0.1719, 0.8286], ["Be", 0.2395, 0.4876, 0.9214], ["O", 0.9418, 0.7719, 0.8457], ["O", 0.9645, 0.9646, 0.4923], ["O", 0.7123, 0.0972, 0.8903], ["O", 0.0113, 0.8401, 0.5738], ["O", 0.6695, 0.913, 0.7881], ["O", 0.2793, 0.7322, 0.6448], ["O", 0.1632, 0.7215, 0.8133], ["N", 0.0857, 0.9977, 0.8965], ["La", 0.5273, 0.0428, 0.7632], ["La", 0.1527, 0.1774, 0.9219], ["N", 0.1944, 0.8017, 0.493], ["N", 0.0169, 0.003, 0.7364], ["Be", 0.7239, 0.469, 0.9061], ["O", 0.0334, 0.5185, 0.8452], ["O", 0.9259, 0.988, 0.8357], ["N", 0.4925, 0.4159, 0.6645], ["O", 0.4797, 0.6841, 0.6434], ["La", 0.8242, 0.5285, 0.5226], ["La", 0.0318, 0.424, 0.5997], ["N", 0.6288, 0.4623, 0.5488], ["La", 0.4907, 0.202, 0.4894], ["O", 0.5338, 0.0018, 0.4848], ["O", 0.7157, 0.669, 0.5666], ["La", 0.2224, 0.87, 0.5969], ["Be", 0.1975, 0.6805, 0.5087], ["O", 0.3733, 0.1221, 0.5315], ["La", 0.1164, 0.5546, 0.7809], ["O", 0.3245, 0.48, 0.9556], ["La", 0.9714, 0.947, 0.9485], ["O", 0.604, 0.1106, 0.988], ["La", 0.6962, 0.4487, 0.6701], ["N", 0.7833, 0.344, 0.8885], ["O", 0.1262, 0.584, 0.6163], ["Be", 0.6981, 0.3701, 0.8532], ["La", 0.1064, 0.7098, 0.8795], ["La", 0.8295, 0.6873, 0.7163], ["O", 0.1615, 0.0596, 0.5621], ["O", 0.3879, 0.4216, 0.5586], ["O", 0.9387, 0.2045, 0.785], ["La", 0.7511, 0.2435, 0.5432], ["N", 0.0722, 0.1207, 0.9794], ["O", 0.7832, 0.0101, 0.6951], ["La", 0.2556, 0.9922, 0.5042], ["La", 0.5243, 0.4868, 0.9588], ["La", 0.4639, 0.7882, 0.5133], ["N", 0.4004, 0.6657, 0.8409], ["N", 0.6997, 0.6775, 0.7829], ["O", 0.6007, 0.2911, 0.8421], ["La", 0.6416, 0.3388, 0.7682], ["La", 0.4776, 0.0374, 0.5804], ["N", 0.7592, 0.3195, 0.7142], ["O", 0.3984, 0.1917, 0.6137], ["O", 0.7269, 0.3776, 0.4867], ["La", 0.8586, 0.1874, 0.8478], ["Be", 0.7247, 0.9362, 0.6639], ["La", 0.9967, 0.7722, 0.5072], ["Be", 0.1982, 0.9378, 0.9141], ["O", 0.805, 0.5674, 0.8903], ["La", 0.2875, 0.4548, 0.496], ["N", 0.9475, 0.5595, 0.7535], ["La", 0.63, 0.9314, 0.8555], ["O", 0.239, 0.1454, 0.7087], ["O", 0.9677, 0.4563, 0.4887], ["O", 0.6133, 0.7485, 0.875], ["O", 0.1411, 0.4136, 0.5414], ["O", 0.2561, 0.5857, 0.8928], ["O", 0.2499, 0.1941, 0.8184], ["N", 0.4859, 0.6268, 0.5531], ["O", 0.9463, 0.081, 0.6297], ["La", 0.9746, 0.0222, 0.5656], ["La", 0.8067, 0.1852, 0.6627], ["La", 0.4133, 0.7525, 0.9018], ["O", 0.6153, 0.6361, 0.4641], ["La", 0.8327, 0.0324, 0.7615], ["O", 0.4666, 0.9369, 0.8923], ["La", 0.4471, 0.3101, 0.8809], ["O", 0.8499, 0.8311, 0.7601], ["La", 0.1569, 0.3493, 0.8448], ["Be", 0.0609, 0.5055, 0.5187], ["O", 0.1321, 0.5988, 0.9732], ["La", 0.1239, 0.1447, 0.7684], ["Be", 0.8895, 0.8813, 0.8604], ["N", 0.4926, 0.4381, 0.4888], ["La", 0.41, 0.2224, 0.6868], ["O", 0.9824, 0.7562, 0.9452], ["La", 0.318, 0.0304, 0.842], ["La", 0.255, 0.2436, 0.5629], ["O", 0.4747, 0.2506, 0.7524], ["La", 0.8553, 0.5967, 0.8209], ["N", 0.7202, 0.3086, 0.6182], ["N", 0.7964, 0.7622, 0.4977], ["La", 0.1496, 0.655, 0.685], ["N", 0.5273, 0.5131, 0.7661], ["O", 0.8005, 0.0642, 0.5452], ["N", 0.807, 0.8946, 0.898], ["O", 0.1327, 0.9922, 0.8162], ["Be", 0.1142, 0.6202, 0.573], ["La", 0.4356, 0.0573, 0.9419], ["N", 0.9872, 0.727, 0.6747], ["Be", 0.4912, 0.4922, 0.5361], ["O", 0.3364, 0.1612, 0.8974], ["La", 0.045, 0.8526, 0.78], ["Be", 0.7319, 0.8051, 0.7792], ["N", 0.1387, 0.5826, 0.4846], ["O", 0.5071, 0.0947, 0.8322]]}, "definitions": "The barrier for holes is the channel's valence edge less the insulator's, and that for electrons is the insulator's conduction edge less the channel's. By our own rule, the glass's valence edge passes over one filled level for every 20 anions, which in oxides usually puts it 0.2 to 0.7 eV under the highest, and with nitrogen can put it further. Its conduction edge passes over up to as many empty levels that are spread over fewer than ten atoms.", "run_times": ["r²SCAN and HSE06 on the channel's crystal in our DFT code (8 atoms): 64 s on 16 vCPUs (AMD EPYC).", "melt, quench and vibrations of the glass with PET-MAD, 6 runs (102 atoms): 1,011 to 2,398 s each on 4 vCPUs (AMD EPYC, Intel Xeon).", "r²SCAN relaxation of the glass in our DFT code, 6 runs (102 atoms): 305 to 897 s each on 16 vCPUs (Intel Xeon).", "levels of the glass in our DFT code, once with HSE06 and twice with dielectric-dependent PBE0, 6 runs (102 atoms): 375 to 579 s each on 16 vCPUs (Intel Xeon).", "melt and quench of the insulator on the channel with PET-MAD, 10 runs (257 atoms): 570 to 1,571 s each on 16 vCPUs (AMD EPYC).", "r²SCAN relaxation of the stack in our DFT code, 10 runs (257 atoms): 537 to 1,566 s each on 16 vCPUs (AMD EPYC, Intel Xeon)."]}